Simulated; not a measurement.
{"formula": "KCr5S8", "space_group": "C2/m", "property": "Bader charges", "method": {"name": "r²SCAN, with Bader's analysis of the density", "program": "our DFT code", "known_error": "In our tests on over 100 crystals, our DFT code's and VASP's mean charges of an element differed by 0.01 e in the median, and by about 0.3 e at most, in perchlorates, where our DFT code's match a calculation with all the electrons."}, "notes": ["Sites are numbered by element in the order of the structure's list, and are given only where an element's atoms differ by 0.05 e or more.", "A Bader charge is not an oxidation state: in a salt it's usually smaller, and in an alloy it also counts how the atoms share the space.", "Our own script averages the atoms' charges, and gives any maximum of the density on a bond between two like atoms of a non-metal or metalloid to those atoms.", "The remaining notes are on the crystal's structure and ground state.", "r²SCAN can choose the wrong magnetic order, or give one to a crystal that really has none."], "caution": "The crystal's structure or ground state is in some doubt; see the notes after the results.", "structure": {"cell": {"a": 17.772, "b": 3.489, "c": 8.675, "beta": 105.01}, "sites": [["K", "2a", 0, 0, 0], ["Cr", "2d", 0, 0.5, 0.5], ["Cr", "4i", 0.1571, 0, 0.4785], ["Cr", "4i", 0.2051, 0, 0.8327], ["S", "4i", 0.0746, 0, 0.6541], ["S", "4i", 0.2616, 0, 0.345], ["S", "4i", 0.3293, 0, 0.0141], ["S", "4i", 0.4145, 0, 0.675]], "relaxed_in": "r²SCAN", "starting_structure": "a measured one from the Crystallography Open Database"}, "values": {"mean_charges_e": {"K": 0.86, "Cr": 1.4, "S": -0.98}, "charges_of_unlike_sites_e": {"S1": -0.99, "S2": -1.05, "S3": -0.92, "S4": -0.97}, "mean_basin_volumes_Å3": {"K": 21.4, "Cr": 9.5, "S": 23.8}}, "ground_state": {"method": "r²SCAN", "program": "our DFT code", "energy_above_hull_meV_per_atom": 0, "magnetic_order": "antiferromagnetic"}, "notes_on_the_results": {"notes": ["The remaining notes are on the crystal's structure and ground state.", "Against the structure on which the magnetic orders were first compared, the lowest one's relaxation strains the crystal by up to 1.4% and shifts atoms by up to 0.09 Å.", "Without a U, the gap in r²SCAN of a compound with moments on an open d shell can be several times too narrow."]}, "run_times": {"this_property": ["Our DFT code, r²SCAN single point with Bader charges (28 atoms, 96 k-points, spin-polarised): 41 s on 16 vCPUs (AMD EPYC)."]}}